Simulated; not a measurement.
{"formula": "KAgSn2I6", "space_group": "R3", "property": "orbital make-up of the electronic states", "method": {"name": "r²SCAN+rVV10, with Löwdin's projections of the states", "program": "our DFT code", "known_error": "In our tests on 61 crystals, our DFT code and VASP agreed within 0.05 eV on a centre and 1 point on a share nine times in ten, but another choice of orbitals often changes a share by 10 to 60% of itself, and typically moves a centre by 0.1 eV, or by 0.3 for an early metal's d and 0.7 for a metal's p."}, "notes": ["Our DFT code projects the states on free atoms' orbitals, made orthogonal by Löwdin's method, and our own script averages over energy, so counts and shares are approximate.", "A shell's centre is the mean energy of the middle 80% of its filled states, over all its element's atoms, and its marks are the means around their 10% and 90% points. Its count includes its share of the bonds, so a formally empty shell has one too.", "Energies are from the valence-band top, and states are counted down to −12 eV, or −17 for K 3p, Sn 5s, Sn 5p and I 5p. A shell may have gaps between its marks, so its centre is a mean and needn't be a level. Weight in a distant band can pull a mark far out, and the centre too.", "The shares of the highest filled and the lowest empty state are means over any states that are degenerate with them. Those within 0.3 eV can differ, since a flatter band nearby can outweigh that state.", "The rest of the states lies in shells that aren't named, such as most elements' outer s, or in no orbital, as between the atoms. Most metals' empty p shells aren't projected on, so their neighbours' counts and shares take in part of that weight.", "These states are calculated without spin–orbit coupling, which would split I 5p and Sn 5p.", "The remaining notes are on the crystal's structure and ground state.", "r²SCAN+rVV10 puts Cu's and Ag's filled d levels too high, so such a compound's gap is typically 1 to 2 eV too narrow, and can close.", "With spin–orbit coupling a gap in r²SCAN+rVV10 is usually too narrow, so it needn't be nearer the real one than the gap without."], "structure": {"cell": {"a": 7.904, "c": 22.158}, "sites": [["K", "3a", 0, 0, 0], ["Ag", "3a", 0, 0, 0.4917], ["Sn", "3a", 0, 0, 0.306], ["Sn", "3a", 0, 0, 0.8157], ["I", "9b", 0.0162, 0.3385, 0.2341], ["I", "9b", 0.0097, 0.6307, 0.0748]], "relaxed_in": "r²SCAN+rVV10", "starting_structure": "a calculated one from the Alexandria database"}, "values": {"filled_shells": {"K 3p": {"electrons_per_atom": 6.0, "centre_eV": -13.97, "lower_mark_eV": -14.0, "upper_mark_eV": -13.8}, "Ag 4d": {"electrons_per_atom": 9.9, "centre_eV": -3.36, "lower_mark_eV": -4.1, "upper_mark_eV": -1.8}, "Sn 5s": {"electrons_per_atom": 1.9, "centre_eV": -6.03, "lower_mark_eV": -8.6, "upper_mark_eV": -0.9}, "Sn 5p": {"electrons_per_atom": 1.7, "centre_eV": null, "lower_mark_eV": null, "upper_mark_eV": -2.0}, "I 5p": {"electrons_per_atom": 5.4, "centre_eV": -2.51, "lower_mark_eV": -4.3, "upper_mark_eV": -1.2}}, "shares_within_0.3_eV_of_the_valence_band_top_percent": {"I 5p": 64, "Sn 5s": 28, "Sn 5p": 4, "Ag 4d": 1, "the rest": 2}, "shares_within_0.3_eV_of_the_conduction_band_bottom_percent": {"Sn 5p": 70, "I 5p": 12, "the rest": 17}, "shares_of_the_highest_filled_state_percent": {"I 5p": 67, "Sn 5s": 31, "Ag 4d": 1, "the rest": 1}, "shares_of_the_lowest_empty_state_percent": {"Sn 5p": 71, "I 5p": 10, "the rest": 19}}, "ground_state": {"method": "r²SCAN+rVV10", "program": "our DFT code", "energy_above_hull_meV_per_atom": 47, "magnetic_order": "none"}, "notes_on_the_results": {"notes": ["Part of Sn 5p lies far down, among the s bands, which pull its lower mark down to −11.9 eV, and can pull its centre too, which comes out at −4.21 eV, so neither is given as a value.", "The highest energy at which K 3p holds most of the states is −13.95 eV, and the next band begins 0.60 eV above that."]}, "run_times": {"this_property": ["Our DFT code, r²SCAN+rVV10 single point with density of states (10 atoms, 4×4×4 k-mesh, 9×9×9 k-mesh for the density of states): 96 s on 16 vCPUs (Intel Xeon)."]}}